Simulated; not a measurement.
{"formula": "Cu2BeSnS4", "space_group": "I-42m", "property": "self-trapping of a carrier as a small polaron", "of": {"carrier": "hole"}, "method": {"name": "r²SCAN supercell at one k-point, searched from several distortions in PBEsol, with the carrier's self-interaction avoided by taking its energy from an orbital of the distorted, neutral cell and its forces from a run with a twentieth of it", "program": "VASP 6.6.1, with our DFT code for the permittivities", "known_error": "In 34 cases in oxides and halides, of which only three were free holes, it agreed with measurement on whether a carrier traps itself."}, "notes": ["A starting distortion around a single atom was calculated for Cu and S, and for no other element.", "The values leave out spin–orbit coupling.", "The remaining notes are on the crystal's structure and ground state.", "r²SCAN puts Cu's and Ag's filled d levels too high, so such a compound's gap is typically 0.6 to 1.1 eV too narrow, and can close."], "structure": {"cell": {"a": 5.23, "c": 10.712}, "sites": [["Cu", "4d", 0, 0.5, 0.25], ["Be", "2a", 0, 0, 0], ["Sn", "2b", 0, 0, 0.5], ["S", "8i", 0.2243, 0.2243, 0.1255]], "relaxed_in": "r²SCAN", "starting_structure": "a calculated one, made by putting other elements into a structure from the Materials Project or the Crystallography Open Database and relaxing it with the learned potential PET-OMat"}, "values": {"trapping_energy_eV": 0.0}, "ground_state": {"method": "r²SCAN", "program": "our DFT code", "energy_above_hull_meV_per_atom": 26, "magnetic_order": "none"}, "notes_on_the_results": {"notes": ["The supercell has 48 atoms, and its images lie 9.9 Å apart. In that cell, at one mean-value k-point, away from Γ, VASP relaxed five starting distortions with PBEsol, in which none bound the hole, and then the likeliest of them with r²SCAN. In r²SCAN, at that k-point, the undistorted cell's highest filled orbital is 67% on Cu and 32% on S, counting only what lies within spheres about the atoms.", "No self-trapped hole was found. From the likeliest starting structure it spread too far to count as localised in both functionals, even when the forces that it exerts on the atoms were artificially increased. So the trapping energy is given as 0. A large polaron, wider than the cell, isn't ruled out."]}, "run_times": {"this_property": ["Our DFT code, r²SCAN DFPT permittivity and Born charges with their ground state (8 atoms, 75 k-points): 4.8 min on 4 vCPUs (AMD EPYC).", "Our DFT code, r²SCAN DFPT Γ-point phonons with their ground state (8 atoms, 75 k-points): 15 min on 4 vCPUs (AMD EPYC).", "pydefect, finite-size charge corrections: 2 s on 4 vCPUs (AMD EPYC)."]}}